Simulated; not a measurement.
{"formula": "Sr2Eu2SbAsO", "space_group": "I4mm", "property": "band gap", "method": {"name": "HSE06, without phonons or spin–orbit coupling", "program": "our DFT code", "known_error": "In our tests on three rock-salt chalcogenides of divalent europium, HSE06's gap was 1 to 1.5 eV narrower than the measured one, and we have no test on its other compounds."}, "notes": ["The least direct gap is taken within one spin.", "With divalent europium this gap depends on the code: VASP's is usually about 0.3 eV narrower than our DFT code's.", "HSE06 with spin–orbit coupling isn't set up here for magnets.", "Spin–orbit coupling, which is left out, may change this gap.", "Coordinates of k are in the reciprocal axes of the conventional cell.", "The remaining notes are on the crystal's structure and ground state.", "r²SCAN can make the volume of a compound of divalent Eu 5% too small."], "caution": "The crystal's structure or ground state is in some doubt; see the notes after the results.", "values": {"band_gap_eV": 0.69, "gap_type": "indirect", "valence_top_at": "Γ", "conduction_bottom_at": "zone-boundary point k = (0, 0, 1)", "least_direct_gap_eV": 0.77, "least_direct_gap_at": "zone-boundary point k = (0, 0, 1)", "band_gap_with_spin_orbit_eV": null}, "structure": {"cell": {"a": 4.802, "c": 16.86}, "sites": [["Sr", "2a", 0, 0, 0], ["Sr", "2a", 0, 0, 0.3472], ["Eu", "4b", 0, 0.5, 0.1618], ["Sb", "2a", 0, 0, 0.8022], ["As", "2a", 0, 0, 0.535], ["O", "2a", 0, 0, 0.1507]], "relaxed_in": "r²SCAN+rVV10", "starting_structure": "a calculated one from the Open Quantum Materials Database"}, "ground_state": {"method": "r²SCAN+rVV10", "program": "our DFT code", "energy_above_hull_meV_per_atom": 3, "band_gap_eV": 0.0, "band_gap_with_spin_orbit_eV": 0.0, "magnetic_order": "ferromagnetic", "kind_of_order_is_decided_in_this_method": false}, "notes_on_the_results": {"notes": ["Both edges belong to the majority spin.", "The structure was relaxed as a metal's, since r²SCAN+rVV10 leaves it no gap.", "The remaining notes are on the crystal's structure and ground state.", "The magnetic order is undecided, since the lowest states are too close to rank with confidence.", "r²SCAN puts europium's filled 4f states too high, which often closes a gap, and then makes its magnetic order unreliable. In that functional the crystal's electrons nearly fill whole bands, so the real one may well be a semiconductor.", "Spin–orbit coupling takes the ground state's density of states at the Fermi level from 0.07 to 0.47 per eV per atom.", "r²SCAN+rVV10 can choose the wrong magnetic order in a metal."]}, "run_times": {"this_property": ["Our DFT code, HSE06 single point with band energies, 3 runs (7 atoms, 72 k-points, spin-polarised): from 71 s (bands at 6 k-points) to 2.2 min (bands at 3 k-points) on 16 vCPUs (Intel Xeon), summing to 4.9 min.", "Our DFT code, PBEsol+U single point, 2 runs (7 atoms, 3×3×3 k-mesh, spin-polarised): 5 to 8 s each on 4 vCPUs (Intel Xeon).", "Our DFT code, PBEsol+U search for the lowest filling of the orbitals (7 atoms, 3×3×3 k-mesh, spin-polarised, light settings): 11 s on 4 vCPUs (Intel Xeon).", "Together these used 81 vCPU-minutes."]}}